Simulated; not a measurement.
{"step": "HCOOH* → HCOO* + H*", "covered_by": "Me-amd*, 4 in the cell, or 2.5 a nm²", "abbreviations": {"Me-amd": "N,N'-dimethylacetamidinate, C4H9N2"}, "face": "Rh(111)", "about": "Part of a network of reactions for the thermal atomic layer deposition of Rh on itself. The slab was cut from the crystal at rev-vdW-DF2's lattice (a = 3.811 Å), and is 6.6 Å thick, with its lowest 50% of atoms held. In rev-vdW-DF2's tests of this slab with Cl, CO and an adatom, a finer k-mesh than the energies' moved an energy of adsorption by up to 0.01 eV (0.6%), a wider cell (where the site was the same) by 0.04 eV (2.1%), and more held layers by 0.06 eV (3.0%), where the percentages are of those energies' mean size. The clean slab has no moment in rev-vdW-DF2, but r²SCAN+rVV10 has a magnetic state that is 3 meV an atom lower, which isn't used.", "method": "Plane-wave PAW DFT in our DFT code. rev-vdW-DF2 made the structures and vibrations, from starts that learned potentials proposed, and r²SCAN+rVV10, optB88-vdW and RPBE are single points on those structures. optB88-vdW is close kin to rev-vdW-DF2, so their agreement shows little. RPBE has no dispersion, so it binds large fragments too weakly, to the slab and to each other. A star marks what is adsorbed. Energies are electronic, with no zero-point energy unless they say so. PET-MAD ran with D3 dispersion. The slab is Rh100, with its lowest 50 atoms held, in a cell of 1.57 nm² by 25 Å, with a dipole correction. Its k-mesh is 2×2 shifted for structures and 3×3 for energies, which are extrapolated from a Gaussian smearing of 0.2 eV. Each energy had a search for lower electronic states. rev-vdW-DF2's also tested for a magnet, and the other methods have spin only where it found one. In a bond or a structure the slab's atoms are marked (s) and the layer's (l), and z is from the slab's highest atom under the layer alone. Atoms count as bonded within 1.22 times the sum of their covalent radii plus 0.1 Å, and hollows of different stacking aren't told apart. Wavenumbers are with the slab held still, so by the reduced mass the stretch of a bond to one of its atoms is too low, by up to about half where that atom is much the lighter. The layer is held still too, so the stretch of a heavy atom's bond to one of its light atoms can be several times too low. The layer's copies are spectators, and whatever the equation names is added to them. Every structure has that same count, which stay whole on the slab but are arranged anew, and its energy is taken against the layer alone, as its own search arranged it, which needn't be the lowest way. What is added can squeeze the spectators into the rest of a small cell, which can cost more than on a wide face at this coverage. Only a metal atom that is added, bare or in a complex, may bond to spectators, and not if one of its ligands is their like. Any other bond to one counts as another species, and so as another step. Whether such a layer would form, or last at a process's temperature, isn't tested here. Each reactant and product is at its lowest found, in a cell of its own with the whole layer.", "the_layer_alone_in_rev-vdW-DF2": {"copies_by_their_bonds": {"N to 1 Rh (×2)": 4}}, "search": "The learned potential PET-MAD began 18 scans and 40 guesses with the bonds half made, tried tops in 64 further arrangements of the spectators, and refined the lowest. DFT tried 3 of its lowest paths, and a lower one may exist. Moves between sites, of the spectators too, are taken to be faster than the step.", "known_errors": ["Against 15 barriers of small molecules on Ru, Rh, Ir and NiAl, derived from measurements (three are those of functionals that match molecular beams, one of them RPBE), the mean absolute error was 0.41 eV (46% of the mean size) in rev-vdW-DF2, 0.50 (55%) in r²SCAN+rVV10, 0.35 (39%) in optB88-vdW and 0.16 (18%) in RPBE. On average rev-vdW-DF2 put the 7 from the gas 0.56 eV (77%) too low, the 5 splittings on the surface 0.29 eV (31%) too low and the 3 recombinations 0.28 eV (22%) too high. In rev-vdW-DF2, 29 differences between them of over 0.2 eV (0.87 on average) were 58% off, and 86% had the right sign. So rev-vdW-DF2 missed our pass mark (0.2 eV and 25%, with differences under 50% off and 85% right in sign). RPBE met it. Trends between faces are barely tested. No measured case had a halogen, a precursor or a large ligand, or was on Mo or a silicide.", "That check is of clean faces. Among spectators only two values were checked, water's binding among O on Ru and CO's barrier to burning among O on Rh (with 0.44 of a layer, against the measured 0.5), and the mean absolute error was 0.18 eV (20% of the mean size) in rev-vdW-DF2, 0.33 (37%) in r²SCAN+rVV10, 0.18 (21%) in optB88-vdW and 0.27 (30%) in RPBE. These are too few for a pass.", "A lower arrangement may exist. A fragment that is no step's reactant has seldom had such a start.", "Of 161 random states and tops on covered faces, a search twice as long from another seed found one lower by over 0.1 eV for 29 (18%), by 1.12 eV at most, and only a higher one for 25. It found one for 1 of the 2 that had none.", "In 14 random cases with no spin in the narrower cells, VASP's r²SCAN+rVV10 gave the saddles' heights over their two ends within 0.008 eV of this program's on average (1.0% of their mean size), and 0.04 eV at worst."], "outcome": "The top is a saddle that was converged on DFT's forces, with a negative curvature along its mode. DFT relaxations from its two sides gave the structures before and after it. Those could stop at 0.05 eV/Å, so either may be a shelf and no true minimum.", "top_above_the_reactants_eV": {"covered": {"rev-vdW-DF2": 0.42, "r²SCAN+rVV10": 0.33, "optB88-vdW": 0.44, "RPBE": 0.77, "range": "0.44 eV, 90% of their mean size (0.11 eV without RPBE)"}}, "top_above_the_free_molecule_eV": {"covered": {"rev-vdW-DF2": -0.47, "r²SCAN+rVV10": -0.65, "optB88-vdW": -0.55, "RPBE": 0.58, "range": "1.23 eV, 219% of their mean size (0.18 eV without RPBE)", "signs": "differ, but only by RPBE's"}, "clean": {"rev-vdW-DF2": -0.34, "r²SCAN+rVV10": -0.53, "optB88-vdW": -0.36, "RPBE": 0.38}}, "top_above_the_products_eV": {"covered": {"rev-vdW-DF2": 0.98, "r²SCAN+rVV10": 1.17, "optB88-vdW": 0.98, "RPBE": 0.82, "range": "0.35 eV, 35% of their mean size (0.19 eV without RPBE)"}, "clean": {"rev-vdW-DF2": 1.02, "r²SCAN+rVV10": 1.19, "optB88-vdW": 1.02, "RPBE": 0.88}}, "reaction_energy_eV": {"covered": {"rev-vdW-DF2": -0.57, "r²SCAN+rVV10": -0.84, "optB88-vdW": -0.54, "RPBE": -0.05, "range": "0.79 eV, 158% of their mean size (0.30 eV without RPBE)", "signs": "agree"}}, "rise_of_the_top_from_the_clean_face_eV": {"rev-vdW-DF2": -0.13, "r²SCAN+rVV10": -0.12, "optB88-vdW": -0.19, "RPBE": 0.21, "range": "0.40 eV, 246% of their mean size (0.07 eV without RPBE)", "signs": "differ, but only by RPBE's"}, "rates": {"about": "By transition-state theory, at kT/h over the highest in free energy of the top and the two sides, with no tunnelling, diffusion or count of equivalent paths. Where two fragments meet, a constant is per site, and is to be multiplied by both coverages. The adsorbate's atoms vibrate harmonically on a rigid slab, with imaginary modes and those under 50 cm⁻¹ raised to that, which understates the entropy of what is loosely bound. They leave out the layer's own vibrations and the entropy of its arrangements.", "°C": [200, 300, 400], "forward": {"rev-vdW-DF2_zero_point_change_to_the_top_eV": -0.19, "rev-vdW-DF2_prefactor_over_the_top_at_300_°C_per_s": "5.2e+11", "log10_rate_constant_per_s": {"rev-vdW-DF2": [9.3, 9.7, 10.1], "r²SCAN+rVV10": [10.1, 10.5, 10.7], "optB88-vdW": [9.0, 9.5, 9.9], "RPBE": [5.4, 6.6, 7.4], "range": [4.7, 3.9, 3.3], "range_without_RPBE": [1.1, 1.0, 0.8]}}, "backward": {"rev-vdW-DF2_zero_point_change_to_the_top_eV": -0.09, "rev-vdW-DF2_prefactor_over_the_top_at_300_°C_per_s": "3.2e+13", "log10_rate_constant_per_s": {"rev-vdW-DF2": [3.9, 5.7, 6.9], "r²SCAN+rVV10": [1.9, 4.0, 5.5], "optB88-vdW": [3.9, 5.7, 6.9], "RPBE": [5.6, 7.1, 8.1], "range": [3.7, 3.1, 2.6], "range_without_RPBE": [2.0, 1.7, 1.4]}}, "from_the_gas": {"about": "Of an ideal gas that is trapped at every collision, and then either leaves or takes this step, on 15 sites a nm². It assumes a free way to where the path begins, which may be a ready hole in the layer, so the real chance may be orders of magnitude lower.", "collisions_per_site_and_s_at_10_Pa": [12000.0, 11000.0, 10000.0], "log10_chance_per_collision_if_the_way_in_is_free": {"rev-vdW-DF2": [0.0, 0.0, 0.0], "r²SCAN+rVV10": [0.0, 0.0, 0.0], "optB88-vdW": [0.0, 0.0, 0.0], "RPBE": [-8.3, -7.4, -6.7], "range": [8.3, 7.4, 6.7], "range_without_RPBE": [0.0, 0.0, 0.0]}}}, "in_rev-vdW-DF2": {"apart": {"HCOOH*": "no bond to the slab", "H*": "H to 3 Rh", "HCOO*": "O to 1 Rh (×2)"}, "along_the_path": {"before": {"eV_against_the_top_on_the_structures_mesh": -0.18, "parting_O4–H5_Å": 1.04, "bonded": "O to 1 Rh"}, "top": {"eV_against_the_top_on_the_structures_mesh": 0.0, "parting_O4–H5_Å": 1.38, "bonded": "O to 1 Rh; H to 2 Rh"}, "after": {"eV_against_the_top_on_the_structures_mesh": -0.89, "parting_O4–H5_Å": 3.24, "bonded": "O to 1 Rh (×2); H to 3 Rh"}}, "at_the_top": {"bonds_to_the_slab_Å": {"O1–Rh(s)": [2.17], "H5–Rh(s)": [1.95, 1.96]}, "own_bonds_Å": {"O1–C2": 1.25, "C2–H3": 1.12, "C2–O4": 1.27}, "bader_charge_e": -0.39, "bader_charges_e": {"O1": -1.11, "C2": 1.59, "H3": 0.03, "O4": -1.09, "H5": 0.2}, "work_function_eV": {"the_layer_alone": 3.09, "with_it": 3.12}, "wavenumbers_cm-1": "974i 84 103 118 208 255 277 469 659 848 955 1281 1338 1563 2820", "to_the_nearest_spectators_Å": ["O1–C(l) 2.72", "C2–H(l) 2.78", "O4–H(l) 3.14"], "structure_Å": "O1 0.00 0.00 2.16; C2 0.07 -1.00 2.92; H3 0.13 -0.77 4.01; O4 0.08 -2.24 2.63; H5 -0.02 -2.40 1.27; Rh(s) -0.03 0.15 0.00; Rh(s) 1.30 -2.15 -0.14; Rh(s) -1.38 -2.17 -0.13; C(l) 0.01 2.67 2.66; H(l) -2.61 -1.62 3.33; H(l) -1.16 -5.09 3.10"}}, "notes": ["Some of the clean face's values are from a cell of another width."], "doubts": ["The barrier to getting through the layer from the gas has no estimate here, and may be what limits this step."], "run_times": ["a search for a fragment's layers with the learned potential PET-MAD (220 atoms): 6,507 s on 16 vCPUs (AMD EPYC).", "anneals by molecular dynamics, and relaxations with a learned potential, and not DFT (160 atoms): 91 s on one shared H100.", "relaxations with a learned potential, and not DFT (160 atoms): 2 s on one shared H100.", "rev-vdW-DF2 relaxation of a slab in our DFT code, 4 runs (160 atoms): 304 to 665 s each on 16 vCPUs (AMD EPYC).", "rev-vdW-DF2 single point on a slab in our DFT code, with a search for lower electronic states, 3 runs (160 to 165 atoms): 145 to 1,816 s each on 16 vCPUs (AMD EPYC, Intel Xeon).", "a search for a fragment's poses with the learned potential PET-MAD (105 atoms): 525 s on 16 vCPUs (AMD EPYC).", "a search for a step's saddles with the learned potential PET-MAD, 2 runs (105 to 165 atoms): 1,208 to 3,666 s each on 16 vCPUs (AMD EPYC, Intel Xeon).", "a search for a fragment's poses among spectators with the learned potential PET-MAD (165 atoms): 1,336 s on 16 vCPUs (Intel Xeon).", "rev-vdW-DF2 search for a saddle and its ends in our DFT code, with the learned potential PET-MAD choosing the steps (165 atoms): 2,597 s on 16 vCPUs (AMD EPYC).", "r²SCAN+rVV10 single point on a slab in our DFT code, with a search for lower electronic states, 2 runs (160 to 165 atoms): 382 to 426 s each on 16 vCPUs (AMD EPYC).", "optB88-vdW single point on a slab in our DFT code, with a search for lower electronic states, 2 runs (160 to 165 atoms): 115 to 123 s each on 16 vCPUs (AMD EPYC).", "RPBE single point on a slab in our DFT code, with a search for lower electronic states, 2 runs (160 to 165 atoms): 99 to 175 s each on 16 vCPUs (AMD EPYC).", "rev-vdW-DF2 force constants of an adsorbate by finite differences in our DFT code (165 atoms): 1,298 s on 16 vCPUs (AMD EPYC)."]}